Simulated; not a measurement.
{"formula": "SrHfSi3O9", "space_group": "P-6c2", "property": "point defect", "of": {"defect": "Sr vacancy"}, "method": {"name": "r²SCAN supercell at one k-point, searched from several starting structures in PBEsol, corrected for its size, and set against HSE06's band edges", "program": "VASP 6.6.1, with our DFT code for the band edges and the permittivity, and pydefect 0.10.1 for the correction", "known_error": "This sort of defect wasn't checked systematically, but donors' levels deeper than 0.1 eV were 0.4 eV from measured ones on average, and anion vacancies' 0.6 eV, and localised holes were up to 0.8 eV too deep; formation energies were 0.5 eV off for Schottky and Frenkel pairs, nearly all in halides, and a like calculation of neutral oxygen vacancies was 0.8 eV off."}, "notes": ["Charges from +2 to −2 were calculated, in a supercell of 84 atoms whose images lie 10.0 Å apart. There, at one mean-value k-point, away from Γ, VASP relaxed nine defect structures with PBEsol, and then, with r²SCAN, the best at each charge that the defect held. A relaxation stops, often at its first step in the second functional, once it is predicted to gain under 4 meV more in the first or 8 meV in the second, and that gain is counted. One that runs out of steps may have up to 50 meV left. The size correction (after Kumagai and Oba) uses a static permittivity of 8.3.", "At a charge of 0 or above, the vacancy's holes can bond the anions around it in many ways. So further starting structures brought those anions together, or moved one towards the empty site. The most promising new structures, if any, were also relaxed in r²SCAN, and count where it finds them clearly lower. A still lower one isn't ruled out.", "The remaining notes are on the crystal's structure and ground state.", "The gap in r²SCAN is typically 20 to 30% too narrow, by our tests."], "caution": "Some of these results are doubtful; see the notes after them.", "values": {"host_band_gap_eV": 6.54, "stable_charges": [0, -1, -2], "further_charges_may_be_stable": true, "transition_levels": [{"charges": "0/-1", "above_valence_band_eV": null, "below_conduction_band_eV": null}, {"charges": "-1/-2", "above_valence_band_eV": 1.83, "below_conduction_band_eV": 4.71, "kind": "hole localised at the defect"}], "formation_energy_with_fermi_level_at_valence_band_top_eV": {"0": null, "-1": 5.88, "-2": 7.72}, "formation_energy_with_fermi_level_in_mid_gap_eV": 1.17, "growth_for_these_energies": {"favours_the_defect": "most", "chemical_potentials_from_elements_at_0_K_eV": {"Sr": -6.2}, "in_equilibrium_with": ["O₂ gas at 1000 K and 1 bar", "solid SiO₂ from the Materials Project", "solid SrHfSi₂O₇ from OQMD", "solid HfSiO₄ from the Materials Project"]}, "opposite_growth": {"chemical_potentials_from_elements_at_0_K_eV": {"Sr": -2.76}, "in_equilibrium_with": ["elemental Si", "solid SiO₂ from the Materials Project", "solid SrSiO₃ from the Materials Project"], "adds_to_formation_energy_eV": 3.45}, "unpaired_electrons": {"-1": 1, "-2": 0}, "capture_of_a_carrier": {"charge_before": -1, "captures": "electron", "zero_phonon_line_eV": 4.71, "relaxation_energy_eV": 1.64, "mean_phonon_energy_meV": 72, "huang_rhys_factor": 22.9, "classical_barrier_to_nonradiative_capture_eV": 1.44, "emission_peak_if_radiative_eV": 3.07, "emission_width_at_300_K_eV": 0.86}}, "structure": {"cell": {"a": 6.622, "c": 10.036}, "sites": [["Sr", "2a", 0, 0, 0], ["Hf", "2c", "1/3", "2/3", 0], ["Si", "6k", 0.4333, 0.052, 0.25], ["O", "6k", 0.419, 0.2912, 0.25], ["O", "12l", 0.0877, 0.394, 0.1157]], "relaxed_in": "r²SCAN", "starting_structure": "a guess, made by putting other elements into another crystal's structure, and relaxing or resizing it with learned potentials"}, "ground_state": {"method": "r²SCAN", "program": "our DFT code", "energy_above_hull_meV_per_atom": 2, "magnetic_order": "none"}, "notes_on_the_results": {"notes": ["Aligned by the mean electrostatic potential, HSE06's valence-band top lies 0.81 eV below r²SCAN's, and its conduction-band bottom 0.33 eV above r²SCAN's, whose gap is 5.40 eV with the supercell's settings. These values leave out spin–orbit coupling, which hardly changes the ground state's gap. Unless it is said below, a deep level stays put while those edges move, so its depth changes by that edge's shift.", "The level (0/−1) isn't given: a further hole may well be held like the one before it, but this method can't show how deeply. At the level (−1/−2) the hole is localised on a single O (one with 1 Hf and 1 Si neighbours). Its energy is taken from the orbital that it empties, in the distorted cell with that orbital filled, since r²SCAN would spread it out, and moves with the valence-band top from r²SCAN to HSE06. It isn't known whether the defect can turn positive.", "At a charge of −2, its 6 nearest O (at first 2.64 Å away) move about 0.25 Å outwards. At a charge of −1 the defect has the localised hole. 82% of its orbital is on one O, with 7% on another O nearby. The first O's bond to Si, of 1.59 Å, lengthens by 0.07 Å, and its bond to Hf, of 1.98 Å, lengthens by 0.25 Å.", "These energies put the crystal 2 meV per atom above its competing phases of other formulas, which is within the functional's error, so it is taken as level with them, which narrows the chemical potentials' range or fixes them.", "At a charge of −1 the defect can capture an electron from the conduction-band bottom, which frees 4.71 eV. The atoms then move, by 3.5 amu^½ Å in mass-weighted distance, and give 1.64 eV to phonons, so the emission peaks at 3.07 eV. Of that relaxation, 0.44 eV is the correction for the cell's size, mostly for the ions' polarisation beyond it. The motion and its forces are only those within the cell. By the forces that set off that motion, the phonons' mean energy is 72 meV, and so the Huang–Rhys factor is 23. That makes the band 0.81 eV wide at half its height in the cold, and 0.86 eV at 300 K. The two states' parabolas cross 1.4 eV up, which is the classical barrier to capture without light. Any error in HSE06's gap passes into these energies. Stiff modes rule the phonons' mean energy, so the Huang–Rhys factor is a lower bound. The electron is taken from its band's edge, though by this method it first traps itself in this crystal, by 0.17 eV, which would lower the zero-phonon line by as much. In our tests in GaN, this method's emission peaks were 0.15 to 0.9 eV too low.", "By this method a hole also traps itself in the perfect crystal, by 0.81 eV, so no more than the rest of its depth binds it to the defect.", "These numbers aren't settled, and are only for information. With the Fermi level at the valence-band top, the formation energy came out at 5.63 eV or less at a charge of 0. A bound isn't a run's energy, but that of the next charge with a weakly bound carrier added.", "O₂ is taken as no richer than at 1000 K and 1 bar, and all else is at 0 K. With the Fermi level less than 2.69 eV below the conduction-band bottom its energy is below zero, so it would form until it had pushed the Fermi level back.", "HSE06 often makes so wide a gap too narrow, by a few tenths of an eV or, in the widest, by over 2 eV, so levels may lie further from one edge or both than is given, and one just inside the true gap may be missed. The edges' error also passes into the formation energies of charged states, and of those with a shallow or localised carrier."]}, "run_times": {"this_property": ["Our DFT code, r²SCAN single point (28 atoms, 48 k-points): 16 s on 4 vCPUs (Intel Xeon).", "Our DFT code, HSE06 single point with band energies (28 atoms, 18 k-points, bands at 1 k-point): 89 s on 16 vCPUs (Intel Xeon).", "Our DFT code, r²SCAN single point with band energies (28 atoms, 75 k-points, bands at 4 k-points): 23 s on 4 vCPUs (Intel Xeon).", "Our DFT code, r²SCAN DFPT Γ-point phonons, permittivity and Born charges with their ground state (28 atoms, 48 k-points, further k-points of its own for the field's response): 80 s on 16 vCPUs (AMD EPYC).", "pydefect, finite-size charge corrections, 10 runs: 2 to 4 s each on 4 vCPUs, summing to 29 s.", "Its runs, timed or not, include those on the perfect crystal, and any on an element, but not those behind its hull of competing phases."]}}